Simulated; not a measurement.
{"formula": "CaGeO3", "space_group": "P-1", "property": "lattice thermal conductivity", "of": {"temperature_K": 300}, "method": {"name": "the phonons' Boltzmann equation with three-phonon, four-phonon and isotope scattering, and wave-like tunnelling between branches, on forces from r²SCAN", "program": "The DFT code, phono3py 4.13 and FourPhonon 1.3, with our own scripts for the force constants", "known_error": "In our test of r²SCAN near 300 K on 44 crystals that are bonded in three dimensions, it lay typically 13% above single crystals' measured values and 50% above polycrystals', and one in ten was off by a factor of 2."}, "notes": ["The conductivity is a mean over directions, for the perfect lattice as it is at 0 K, whether or not that survives to this temperature.", "The force constants were fitted to the forces in 142 randomly displaced supercells, with Born charges found by perturbation theory with r²SCAN.", "The strongest bonds set the cubic forces' share, which says little of a loosely held atom.", "The carriers' medians are weighted by the heat that each mode carries, and that of the free path needn't be the product of the other two. These medians follow whichever modes still carry the heat, so more scattering can raise them.", "Branches are counted from the lowest at each wavevector.", "The phonons' mesh has 175 wavevectors, and a listed mode's share of the heat is that of all its equivalent wavevectors together. The modes nearest Γ also stand for the longer waves that the mesh misses, so their shares, and those of the lowest frequencies, depend on the mesh. The four-phonon rates are sampled at random, so the lifetime and share of a mode that is scattered mostly that way can be far off.", "Tunnelling between branches is in the conductivity, and is left out of the shares of the heat and of the medians.", "The grains' walls are taken to scatter every phonon. The values by axis within one grain have the bulk crystal's tunnelling.", "An element's sites are numbered in the order in which the structure lists them.", "Wavevectors q are in the reciprocal axes of the conventional cell.", "The remaining notes are on the crystal's structure and ground state.", "A real form can lie above another if it is made at high pressure or temperature. DFT can also misrank two forms, as r²SCAN puts rutile above anatase, and hcp Co above bcc.", "The gap in r²SCAN is typically 20 to 30% too narrow, by our tests."], "values": {"conductivity_W_per_m_K": 2.7, "conductivity_by_axis_W_per_m_K": {"a": 2.9, "b": 2.9, "c": 2.4}, "principal_conductivities_W_per_m_K": [2.3, 2.8, 3.1], "isotopically_pure_conductivity_W_per_m_K": 2.7, "conductivity_in_100_nm_grains_W_per_m_K": 2.0, "conductivity_by_axis_within_one_100_nm_grain_W_per_m_K": {"a": 2.1, "b": 2.1, "c": 1.8}, "frequency_below_which_heat_is_carried_in_100_nm_grains_cm-1": {"50%": 56, "90%": 202}, "percent_of_heat_by_the_lowest_three_branches_in_100_nm_grains": 68, "lattice_thermal_diffusivity_mm2_per_s": 1.3, "isochoric_heat_capacity_MJ_per_m3_K": 2.16, "heat_carriers": {"median_free_path_nm": 45, "median_speed_km_per_s": 3.2, "median_lifetime_ps": 10, "percent_of_heat_capacity_that_carries_half_the_heat": 0.37}, "frequency_below_which_heat_is_carried_cm-1": {"50%": 46, "90%": 157}, "percent_of_heat_by_frequency_cm-1": {"0 to 50": 56, "50 to 100": 28, "100 to 150": 5, "150 to 200": 4, "200 to 250": 1, "250 to 300": 1, "over 300": 4}, "percent_of_heat_by_branch": {"1": 37, "2": 30, "3": 12, "4": 2, "5": 1, "6": 1, "7 to 90": 17}, "modes_that_carry_the_most_heat": [{"branch": 2, "at": "q = (1/7, 0, 0)", "equivalent_wavevectors": 2, "frequency_cm-1": 22, "speed_km_per_s": 3.3, "lifetime_ps": 79, "percent_of_heat": 6.0}, {"branch": 1, "at": "q = (0, 1/5, 0)", "equivalent_wavevectors": 2, "frequency_cm-1": 29, "speed_km_per_s": 3.2, "lifetime_ps": 52, "percent_of_heat": 5.7}, {"branch": 1, "at": "q = (1/7, 0, 0)", "equivalent_wavevectors": 2, "frequency_cm-1": 17, "speed_km_per_s": 3.4, "lifetime_ps": 62, "percent_of_heat": 4.9}, {"branch": 1, "at": "q = (0, 1/5, −1/5)", "equivalent_wavevectors": 2, "frequency_cm-1": 31, "speed_km_per_s": 3.0, "lifetime_ps": 36, "percent_of_heat": 3.3}, {"branch": 2, "at": "q = (0, 1/5, −1/5)", "equivalent_wavevectors": 2, "frequency_cm-1": 38, "speed_km_per_s": 3.2, "lifetime_ps": 28, "percent_of_heat": 2.9}, {"branch": 3, "at": "q = (0, 0, 1/5)", "equivalent_wavevectors": 2, "frequency_cm-1": 53, "speed_km_per_s": 5.8, "lifetime_ps": 8.3, "percent_of_heat": 2.7}, {"branch": 3, "at": "q = (1/7, 0, 0)", "equivalent_wavevectors": 2, "frequency_cm-1": 44, "speed_km_per_s": 6.3, "lifetime_ps": 9.6, "percent_of_heat": 2.6}, {"branch": 1, "at": "q = (0, 0, 1/5)", "equivalent_wavevectors": 2, "frequency_cm-1": 19, "speed_km_per_s": 2.3, "lifetime_ps": 48, "percent_of_heat": 2.6}], "heat_capacity_weighted_anharmonic_linewidth_percent_of_frequency": 3.9, "cubic_forces_at_classical_thermal_displacements_percent_of_harmonic": 16, "four_phonon_percent_of_heat_carrying_phonons_scattering": 17, "tunnelling_percent_of_conductivity": 21}, "structure": {"cell": {"a": 7.301, "b": 7.543, "c": 8.135, "alpha": 103.48, "beta": 94.69, "gamma": 90.11}, "sites": [["Ca", "2i", 0.0305, 0.2536, 0.0124], ["Ca", "2i", 0.2586, 0.9268, 0.7078], ["Ca", "2i", 0.2613, 0.426, 0.7084], ["Ge", "2i", 0.2221, 0.5558, 0.3223], ["Ge", "2i", 0.2251, 0.1063, 0.3184], ["Ge", "2i", 0.4466, 0.7738, 0.0945], ["O", "2i", 0.026, 0.5735, 0.192], ["O", "2i", 0.0278, 0.0239, 0.1883], ["O", "2i", 0.2252, 0.6373, 0.538], ["O", "2i", 0.2304, 0.1267, 0.5321], ["O", "2i", 0.2594, 0.3197, 0.2707], ["O", "2i", 0.2892, 0.7257, 0.9194], ["O", "2i", 0.3165, 0.2292, 0.904], ["O", "2i", 0.4186, 0.6296, 0.2387], ["O", "2i", 0.421, 0.9969, 0.2261]], "relaxed_in": "r²SCAN", "starting_structure": "a measured one from the Crystallography Open Database"}, "ground_state": {"method": "r²SCAN", "program": "dft", "energy_above_hull_meV_per_atom": 12, "magnetic_order": "none"}, "notes_on_the_results": {"notes": ["The direction of the lowest principal value lies 25° from c.", "The conductivity would be 20% higher without four-phonon scattering, and unchanged in the relaxation-time approximation.", "Our own correction for the longest sound waves, which phono3py's mesh samples poorly, gives 17% of the conductivity.", "Tunnelling isn't calculated again for the mean values without four-phonon scattering, with one isotope of each element and in grains, but is held at 0.58 W/(m K).", "By the fitted force constants, the lowest optical mode at Γ is 63 cm⁻¹, with 48% of its kinetic energy on Ge (21% on Ge2 and 17% on Ge1), 36% on O (12% on O8 and 11% on O9) and 16% on Ca; and the lowest mode of the waves that double the cell, at q = (0, 0, 1/2), is 41 cm⁻¹, moving the atoms mostly along a, with 44% of its kinetic energy on Ge (18% on Ge3 and 16% on Ge1), 28% on Ca (10% on Ca3) and 28% on O.", "A separate calculation of its harmonic spectrum, by frozen waves, found no imaginary mode at its own wavevectors.", "The remaining notes are on the crystal's structure and ground state.", "The crystal lies 12 meV per atom above another structure of this formula, one from the Materials Project in space group I4_1/a."]}, "run_times": {"this_property": ["Drawing of randomly displaced supercells: 6 s on 4 vCPUs (Intel Xeon).", "r²SCAN single point, 142 runs: from 11 s (120 atoms, 2 k-points) to 56 s (150 atoms, 2×2×2 k-mesh) on 16 vCPUs (AMD EPYC), summing to 46 min.", "r²SCAN single point, 4 runs: from 27 s (90 atoms, 2 k-points) to 28 s (120 atoms, 1 k-point) on 4 vCPUs (AMD EPYC), summing to 1.8 min.", "r²SCAN DFPT permittivity and Born charges with their ground state (30 atoms, 24 k-points, further k-points of its own for the field's response): 44 s on 16 vCPUs (AMD EPYC).", "phono3py and FourPhonon, phonon Boltzmann transport with three-phonon scattering and randomly sampled four-phonon processes, after a fit of force constants to given forces (30 atoms, 175 three-phonon q-points): 29 min on 32 vCPUs (Intel Xeon).", "Together these used 28 vCPU-hours."]}}